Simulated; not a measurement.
{"formula": "K3Fe2(PO4)3", "space_group": "C2/c", "property": "electric field gradients and quadrupole couplings", "method": {"name": "r²SCAN+U (U = 2.5 eV on Fe)", "program": "dft", "known_error": "In our tests on 74 crystals, none a known magnet or with a U, 83 quadrupole couplings lay typically 10% from the measured ones, but small ones can be far off, and in four salts with nearly degenerate d orbitals Fe's Mössbauer splittings were mostly 1.6 to 3 times too large."}, "notes": ["The gradients are for atoms at rest. Vzz is the tensor's principal value of largest size. A coupling is the size of eQVzz/h, for the isotope's tabulated quadrupole moment Q (Stone, IAEA, INDC(NDS)-0833, 2021). A site's number counts its element's sites in the structure's order.", "The gradients are those of the magnetic state, whose order, uneven filling of the orbitals or slight distortion can give a site a gradient or an asymmetry that the structure's symmetry forbids. Where it makes a site's atoms differ, the largest is given. An NQR line leaves out the hyperfine field of that order, which would split it.", "The remaining notes are on the crystal's structure and ground state.", "In our tests on oxides, the gap in r²SCAN with a U missed measured ones by 0.5 eV on average, and was about as often too wide as too narrow.", "r²SCAN+U can choose the wrong magnetic order, or give one to a crystal that really has none."], "caution": "Some of these results are doubtful; see the notes after them.", "structure": {"cell": {"a": 16.321, "b": 9.472, "c": 16.752, "beta": 118.59}, "sites": [["K", "4c", 0.25, 0.25, 0], ["K", "4e", 0, 0.2268, 0.25], ["K", "8f", 0.078, 0.1083, 0.6807], ["K", "8f", 0.2065, 0.3644, 0.5822], ["Fe", "8f", 0.0317, 0.2567, 0.0333], ["Fe", "8f", 0.1792, 0.4868, 0.8247], ["P", "8f", 0.0143, 0.4746, 0.8776], ["P", "8f", 0.1259, 0.0251, 0.4812], ["P", "8f", 0.194, 0.2732, 0.1898], ["O", "8f", 0.023, 0.3605, 0.5832], ["O", "8f", 0.0426, 0.3873, 0.4322], ["O", "8f", 0.0638, 0.4848, 0.2167], ["O", "8f", 0.0744, 0.1285, 0.5132], ["O", "8f", 0.0964, 0.1274, 0.9877], ["O", "8f", 0.1009, 0.4137, 0.8759], ["O", "8f", 0.1113, 0.1751, 0.1703], ["O", "8f", 0.1098, 0.054, 0.3859], ["O", "8f", 0.1583, 0.3681, 0.105], ["O", "8f", 0.2198, 0.3122, 0.7994], ["O", "8f", 0.2305, 0.3555, 0.28], ["O", "8f", 0.2322, 0.0406, 0.5501]], "relaxed_in": "r²SCAN+U (U = 2.5 eV on Fe)", "starting_structure": "a calculated one from the Materials Project"}, "values": {"sites": {"K1": {"Vzz_1e21_V_per_m2": 3.24, "asymmetry": 0.99, "isotope": "39K", "quadrupole_coupling_size_MHz": 4.73, "highest_NQR_line_MHz": 2.72}, "K2": {"Vzz_1e21_V_per_m2": -1.54, "asymmetry": 0.77, "Vzz_axis": "at 64° to its shortest bond (to O)", "isotope": "39K", "quadrupole_coupling_size_MHz": 2.25, "highest_NQR_line_MHz": 1.23}, "K3": {"Vzz_1e21_V_per_m2": 1.36, "asymmetry": 0.62, "Vzz_axis": "at 70° to its shortest bond (to O)", "isotope": "39K", "quadrupole_coupling_size_MHz": 1.99, "highest_NQR_line_MHz": 1.06}, "K4": {"Vzz_1e21_V_per_m2": 1.72, "asymmetry": 0.54, "Vzz_axis": "at 63° to its shortest bond (to O)", "isotope": "39K", "quadrupole_coupling_size_MHz": 2.51, "highest_NQR_line_MHz": 1.31}, "Fe1": {"Vzz_1e21_V_per_m2": 2.26, "asymmetry": 0.85}, "Fe2": {"Vzz_1e21_V_per_m2": 5.4, "asymmetry": 0.96}, "P1": {"Vzz_1e21_V_per_m2": -0.86, "asymmetry": 0.8}, "P2": {"Vzz_1e21_V_per_m2": -2.69, "asymmetry": 0.36}, "P3": {"Vzz_1e21_V_per_m2": 1.5, "asymmetry": 0.18}, "O1": {"Vzz_1e21_V_per_m2": 9.04, "asymmetry": 0.48, "isotope": "17O", "quadrupole_coupling_size_MHz": 5.59, "highest_NQR_line_MHz": 1.61}, "O2": {"Vzz_1e21_V_per_m2": 8.74, "asymmetry": 0.36, "isotope": "17O", "quadrupole_coupling_size_MHz": 5.41, "highest_NQR_line_MHz": 1.58}, "O3": {"Vzz_1e21_V_per_m2": 10.4, "asymmetry": 0.29, "isotope": "17O", "quadrupole_coupling_size_MHz": 6.44, "highest_NQR_line_MHz": 1.9}, "O4": {"Vzz_1e21_V_per_m2": 9.31, "asymmetry": 0.34, "isotope": "17O", "quadrupole_coupling_size_MHz": 5.76, "highest_NQR_line_MHz": 1.69}, "O5": {"Vzz_1e21_V_per_m2": 9.83, "asymmetry": 0.06, "isotope": "17O", "quadrupole_coupling_size_MHz": 6.09, "highest_NQR_line_MHz": 1.82}, "O6": {"Vzz_1e21_V_per_m2": 9.24, "asymmetry": 0.44, "isotope": "17O", "quadrupole_coupling_size_MHz": 5.72, "highest_NQR_line_MHz": 1.66}, "O7": {"Vzz_1e21_V_per_m2": 7.44, "asymmetry": 0.65, "isotope": "17O", "quadrupole_coupling_size_MHz": 4.6, "highest_NQR_line_MHz": 1.29}, "O8": {"Vzz_1e21_V_per_m2": 7.9, "asymmetry": 0.1, "isotope": "17O", "quadrupole_coupling_size_MHz": 4.89, "highest_NQR_line_MHz": 1.46}, "O9": {"Vzz_1e21_V_per_m2": 7.44, "asymmetry": 0.67, "isotope": "17O", "quadrupole_coupling_size_MHz": 4.6, "highest_NQR_line_MHz": 1.29}, "O10": {"Vzz_1e21_V_per_m2": 9.53, "asymmetry": 0.18, "isotope": "17O", "quadrupole_coupling_size_MHz": 5.9, "highest_NQR_line_MHz": 1.76}, "O11": {"Vzz_1e21_V_per_m2": 9.31, "asymmetry": 0.09, "isotope": "17O", "quadrupole_coupling_size_MHz": 5.76, "highest_NQR_line_MHz": 1.73}, "O12": {"Vzz_1e21_V_per_m2": 9.41, "asymmetry": 0.31, "isotope": "17O", "quadrupole_coupling_size_MHz": 5.83, "highest_NQR_line_MHz": 1.72}}}, "ground_state": {"method": "r²SCAN+U", "program": "dft", "energy_above_hull_meV_per_atom": 0, "magnetic_order": "antiferromagnetic"}, "notes_on_the_results": {"notes": ["Where the asymmetry is near 1, Vzz's sign and axis say little."]}, "run_times": {"this_property": ["r²SCAN+U single point with electric field gradients (80 atoms, 48 k-points, spin-polarised): 7.2 min on 16 vCPUs (AMD EPYC)."]}}